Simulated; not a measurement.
{"subject": "A step of wet etching: the Si–N bond of Si(OH)₃–NHSi(OH)₃, attacked in water by HF with H₃PO₄, with 3 further water molecules", "context": "The cluster is a free molecule that stands for one site of silicon nitride, with no lattice to hold it. The etchant is met in hot phosphoric acid with a fluoride. Clusters and etchants are crossed systematically, so this needn't be a workable etch, and one step's rate isn't a film's etch rate.", "cluster_smiles": "O[Si](O)(O)[NH:2][Si:1](O)(O)O", "etchant_smiles": "[FH:3].OP(O)(O)=O", "numbered_atoms": "1 is the centre, 2 leaves it, and 3 or an atom like it attacks. Protons on N, O, S and halogens are free to move, so the names are of the starting forms.", "total_charge": 0, "method": {"search": "A learned potential (OrbMol-v2), with a correction for the solvent that we fitted to DFT, searched at random for the complexes, intermediates and saddles, with protons passing directly or by way of the other molecules. It kept only paths on which the named etchant breaks the named bond, though a water may bind the centre too, and which leave the cluster's other bonds whole. So an attack by another of the molecules, on another bond or on a capping group may be faster. Most of that search ran on a quicker network that we taught to copy the potential, which then refined the lowest. All structures are closed shells, so no path by way of radicals, or of the solid's own electrons and holes, was searched.", "structures_and_vibrations": "B3LYP-D4 in PySCF, in a C-PCM continuum of water with SMD's radii (but at least 2 Å for metals), then converged the lowest candidates, followed each saddle downhill to both its ends by relaxations in short steps, and gave the vibrations, by differences of its forces. Its basis is def2-SVP on H to F, and def2-TZVP on heavier atoms without the main groups' f functions, with diffuse functions on N, chalcogens and halogens. Every structure, vibration and energy here is from DFT or beyond. ", "energies": "Final energies are single points by PySCF, in the def2-TZVPD basis with density fitting, in SMD's continuum of water at 25 °C, with SMD18's radii for Br and I and at least 2 Å for each metal. Elements past Kr have def2's scalar-relativistic core potentials, and there is no other relativity, no spin–orbit coupling and no counterpoise correction. The second continuum is C-PCM, with 1.2 times the van der Waals radii (1.32 Å for H, and at least 2.4 Å for metals) and no surface tensions. The values in a vacuum are on the same structures. There most ions with two or more negative charges don't bind their last electrons, which only the basis holds in. CCSD(T) is a composite estimate of its basis limit in a vacuum, with ωB97M-V's solvation energy added: Hartree–Fock in quadruple zeta, MP2's correlation extrapolated from triple and quadruple zeta (both by PySCF), and Psi4's DLPNO-CCSD(T) less its local MP2 in triple zeta, with its normal cut-offs, but for a tight one on pairs and looser ones on triples. The bases are jun-cc-pV(n+d)Z for H, B to F and Al to Cl, cc-pwCVnZ for the d block, and aug-cc-pwCVnZ less its highest diffuse shell for the heavier p block, with core potentials from Cu on. The d block's outer cores and the heavier p block's d shells are correlated, and other cores are frozen. On 14 small reactions of ours, the local approximation was 0.014 eV (0.6% of their mean size) from canonical CCSD(T) on average, and at most 0.04 eV (3%), and bound every complex a little too weakly.", "charges_and_bond_orders": "Charges, Wiberg's bond orders (both in intrinsic atomic orbitals) and frontier levels are ωB97M-V's in SMD. Atoms are numbered by their lines in that point's own structure, and angles are in degrees.", "free_energies": "A free energy adds to each method's energy the zero-point and thermal terms of a rigid rotor and harmonic oscillator, with Grimme's free-rotor entropy for soft modes, at 1 mol/L. Each state is the lowest arrangement that was found for it, with no symmetry number or entropy of conformers, so values are for one bond. Changes of conformer and of hydrogen bonds, the moves of protons away from an intermediate's centre or within the reactants' and products' complexes, and a metal's uptake of water are all taken to be fast.", "barriers_and_rates": "The barrier is the largest rise in free energy along the path, from the separate reactants, their complex, or any intermediate that is reached before that rise's top. B3LYP-D4, with estimated thermal terms, judges which minima off the path are so reached. But where such a minimum seemed deep enough to raise the barrier, and its way in lay within about 30 kJ/mol of that top, ωB97M-V at 25 °C settles it for all methods. Every method's barrier is along the path that is lowest by ωB97M-V, which needn't be its own lowest. Rates are Eyring's, with no tunnelling or recrossing. The continuum is that of pure water at 25 °C at every temperature, which is a rough stand-in for a hot or concentrated bath, and its own entropy is counted in the energy. Bringing molecules together costs a gas's entropy here, so a barrier from the separate reactants probably grows too fast with temperature, by roughly 15 kJ/mol in 100 K, and these rates give no reliable activation energy."}, "known_errors": "These calculations missed their check against measurements, in every method. On 31 measured rates of molecules in water, ωB97M-V's barriers are 13 kJ/mol (17%) off on average, which is over a hundredfold in rate. It orders 49 of 53 clearly different pairs of molecules' rates rightly, but its differences are about as far off as the measured ones are large. Against 19 etch rates of Si, Ge and their compounds, each taken as one site's barrier, it's 27 kJ/mol (30%) off, and orders only 16 of 21 clear pairs rightly, so it doesn't predict selectivities. Its 22 activation energies are 30 kJ/mol (51%) too low on average. No molecule tested an oxidation, fluoride's attack on Si, or any bond of Si or Ge but Si–O, and nothing tested HfO₂, ZrO₂, a low-k film or any III–V compound but AlN. For Si–N bonds, ωB97M-V's barriers are 38 kJ/mol (40%) too low on average against six etch rates of silicon nitride, and they wrongly make it faster than silica in dilute HF. In our own tests, three new searches in place of the one, with an earlier and less thorough way of following them up, moved 102 barriers by 4 kJ/mol (6%) on average, 13 of them by over 10, and by at most 26. Converging and vibrating the structures again in a triple-zeta basis on every atom moved 21 smaller cases' barriers by 1.2 kJ/mol (1.4%) on average, and by at most 4. The forces leave out the grid's response. Adding it, on a finer grid, moved 34 structures' free energies by 0.3 kJ/mol on average (0.4% of a typical barrier), and by at most 3.", "separate_reactants": {"about": "The zero of every level is the cluster alone at 1 mol/L, and the etchant together with its waters at 1 mol/L, each in the continuum. That leaves out the coming together of HF and H₃PO₄ from a dilute bath, whose free energy is +3 kJ/mol by ωB97M-V at 1 mol/L, from three waters round each.", "cluster": {"centre": "Si6", "centre's_charge": 1.92, "centre's_neighbours": [{"atoms": "Si6–N5", "group": "NH(Si), which leaves", "length_ang": 1.708, "bond_order": 0.77, "charge": -1.23, "hydrogen_bonds_accepted": 0}, {"atoms": "Si6–O7", "group": "OH", "length_ang": 1.647, "bond_order": 0.72, "charge": -0.89, "hydrogen_bonds_accepted": 1, "angle_from_the_leaving_atom": 103}, {"atoms": "Si6–O8", "group": "OH", "length_ang": 1.639, "bond_order": 0.75, "charge": -0.91, "hydrogen_bonds_accepted": 0, "angle_from_the_leaving_atom": 115}, {"atoms": "Si6–O9", "group": "OH", "length_ang": 1.639, "bond_order": 0.75, "charge": -0.91, "hydrogen_bonds_accepted": 0, "angle_from_the_leaving_atom": 114}], "highest_filled_eV": -10.229, "lowest_empty_eV": 0.48, "imaginary_modes_counted_as_real_per_cm": ["21i"]}, "etchant_with_its_waters": {"molecules": "H₃PO₄ + HF + 3 H₂O", "highest_filled_eV": -11.449}}, "mechanism": "associative: the centre takes a new group, and the bond breaks afterwards", "lowest_path_found": [{"point": "the reactants' complex", "molecules": "Si₂H₈NO₆⁺ + H₂PO₄⁻ + F⁻ + H₃O⁺ + 2 H₂O", "free_energy_at_25_C_kJ_per_mol": {"ωB97M-V": 27.6, "PBE0-D3(BJ)": 14.4, "r²SCAN-D4": 10.3, "LC-ωPBE-D3(BJ)": 21.7, "ωB97M-V in C-PCM": 38.6}, "energy_without_thermal_terms_by_ωB97M-V_kJ_per_mol": -56.7, "centre": "Si6", "centre's_charge": 1.93, "centre's_neighbours": [{"atoms": "Si6–N5", "group": "NH₂(Si), which leaves", "length_ang": 1.839, "bond_order": 0.54, "charge": -1.0, "hydrogen_bonds_accepted": 0}, {"atoms": "Si6–O7", "group": "OH", "length_ang": 1.612, "bond_order": 0.81, "charge": -0.92, "hydrogen_bonds_accepted": 0, "angle_from_the_leaving_atom": 106}, {"atoms": "Si6–O8", "group": "OH", "length_ang": 1.61, "bond_order": 0.81, "charge": -0.93, "hydrogen_bonds_accepted": 0, "angle_from_the_leaving_atom": 107}, {"atoms": "Si6–O9", "group": "OH", "length_ang": 1.613, "bond_order": 0.81, "charge": -0.92, "hydrogen_bonds_accepted": 0, "angle_from_the_leaving_atom": 107}]}, {"point": "saddle 1", "what": "Between the two ends of its descents, Si6–F10 forms, H26 moves from F10 to O16 and H31 moves from O16 to O11.", "unstable_mode_per_cm": "240i", "that_mode_mostly_changes": ["Si6–F10", "F10–H26", "O16–H26"], "free_energy_at_25_C_kJ_per_mol": {"ωB97M-V": 27.5, "PBE0-D3(BJ)": 24.9, "r²SCAN-D4": 12.8, "LC-ωPBE-D3(BJ)": 28.5, "ωB97M-V in C-PCM": 31.1}, "energy_without_thermal_terms_by_ωB97M-V_kJ_per_mol": -49.9, "note": "By ωB97M-V, with the thermal terms, it lies under a neighbouring minimum, and so is no barrier from that side.", "centre": "Si6", "centre's_charge": 1.89, "centre's_neighbours": [{"atoms": "Si6–N5", "group": "NH₂(Si), which leaves", "length_ang": 1.888, "bond_order": 0.49, "charge": -0.97, "hydrogen_bonds_accepted": 0}, {"atoms": "Si6–O7", "group": "OH", "length_ang": 1.621, "bond_order": 0.78, "charge": -0.94, "hydrogen_bonds_accepted": 0, "angle_from_the_leaving_atom": 101}, {"atoms": "Si6–O8", "group": "OH", "length_ang": 1.615, "bond_order": 0.79, "charge": -0.91, "hydrogen_bonds_accepted": 0, "angle_from_the_leaving_atom": 94}, {"atoms": "Si6–O9", "group": "OH", "length_ang": 1.635, "bond_order": 0.77, "charge": -0.91, "hydrogen_bonds_accepted": 0, "angle_from_the_leaving_atom": 94}, {"atoms": "Si6–F10", "group": "F", "length_ang": 2.26, "bond_order": 0.19, "charge": -0.6, "hydrogen_bonds_accepted": 1, "angle_from_the_leaving_atom": 174}], "other_changing_bonds": [{"atoms": "F10–H26", "length_ang": 1.183, "bond_order": 0.37}, {"atoms": "O11–H31", "length_ang": 1.546, "bond_order": 0.17}, {"atoms": "O16–H26", "length_ang": 1.167, "bond_order": 0.46}, {"atoms": "O16–H31", "length_ang": 1.022, "bond_order": 0.66}]}, {"point": "intermediate 1", "what": "an adduct", "molecules": "Si₂H₈NO₆F + H₃PO₄ + 3 H₂O", "free_energy_at_25_C_kJ_per_mol": {"ωB97M-V": -7.9, "PBE0-D3(BJ)": -3.7, "r²SCAN-D4": -14.5, "LC-ωPBE-D3(BJ)": -2.4, "ωB97M-V in C-PCM": -4.4}, "energy_without_thermal_terms_by_ωB97M-V_kJ_per_mol": -91.1, "centre": "Si6", "centre's_charge": 1.9, "centre's_neighbours": [{"atoms": "Si6–N5", "group": "NH₂(Si), which leaves", "length_ang": 2.028, "bond_order": 0.38, "charge": -0.97, "hydrogen_bonds_accepted": 0}, {"atoms": "Si6–O7", "group": "OH", "length_ang": 1.653, "bond_order": 0.71, "charge": -0.95, "hydrogen_bonds_accepted": 0, "angle_from_the_leaving_atom": 91}, {"atoms": "Si6–O8", "group": "OH", "length_ang": 1.647, "bond_order": 0.74, "charge": -0.92, "hydrogen_bonds_accepted": 0, "angle_from_the_leaving_atom": 85}, {"atoms": "Si6–O9", "group": "OH", "length_ang": 1.663, "bond_order": 0.73, "charge": -0.92, "hydrogen_bonds_accepted": 0, "angle_from_the_leaving_atom": 85}, {"atoms": "Si6–F10", "group": "F", "length_ang": 1.747, "bond_order": 0.47, "charge": -0.61, "hydrogen_bonds_accepted": 1, "angle_from_the_leaving_atom": 174}]}, {"point": "saddle 2", "what": "Between the two ends of its descents, Si6–N5 breaks.", "unstable_mode_per_cm": "149i", "that_mode_mostly_changes": ["N5–Si6"], "free_energy_at_25_C_kJ_per_mol": {"ωB97M-V": 1.4, "PBE0-D3(BJ)": -3.6, "r²SCAN-D4": -13.2, "LC-ωPBE-D3(BJ)": 5.8, "ωB97M-V in C-PCM": 7.8}, "energy_without_thermal_terms_by_ωB97M-V_kJ_per_mol": -90.3, "centre": "Si6", "centre's_charge": 1.95, "centre's_neighbours": [{"atoms": "Si6–N5", "group": "NH₂(Si), which leaves", "length_ang": 2.41, "bond_order": 0.22, "charge": -1.01, "hydrogen_bonds_accepted": 0}, {"atoms": "Si6–O7", "group": "OH", "length_ang": 1.642, "bond_order": 0.74, "charge": -0.89, "hydrogen_bonds_accepted": 1, "angle_from_the_leaving_atom": 85}, {"atoms": "Si6–O8", "group": "OH", "length_ang": 1.656, "bond_order": 0.7, "charge": -0.86, "hydrogen_bonds_accepted": 1, "angle_from_the_leaving_atom": 84}, {"atoms": "Si6–O9", "group": "OH", "length_ang": 1.644, "bond_order": 0.75, "charge": -0.91, "hydrogen_bonds_accepted": 0, "angle_from_the_leaving_atom": 79}, {"atoms": "Si6–F10", "group": "F", "length_ang": 1.644, "bond_order": 0.57, "charge": -0.62, "hydrogen_bonds_accepted": 0, "angle_from_the_leaving_atom": 178}]}, {"point": "the products' complex", "molecules": "SiH₆NO₃⁺ + SiH₃O₃F + H₂PO₄⁻ + 3 H₂O", "free_energy_at_25_C_kJ_per_mol": {"ωB97M-V": -61.8, "PBE0-D3(BJ)": -70.9, "r²SCAN-D4": -77.4, "LC-ωPBE-D3(BJ)": -60.8, "ωB97M-V in C-PCM": -65.5}, "energy_without_thermal_terms_by_ωB97M-V_kJ_per_mol": -148.4, "centre": "Si6", "centre's_charge": 2.01, "centre's_neighbours": [{"atoms": "Si6–N5", "group": "NH₃(Si), which leaves", "length_ang": 3.753, "bond_order": 0, "charge": -0.81, "hydrogen_bonds_accepted": 0}, {"atoms": "Si6–O7", "group": "OH", "length_ang": 1.635, "bond_order": 0.73, "charge": -0.9, "hydrogen_bonds_accepted": 1}, {"atoms": "Si6–O8", "group": "OH", "length_ang": 1.621, "bond_order": 0.76, "charge": -0.91, "hydrogen_bonds_accepted": 1}, {"atoms": "Si6–O9", "group": "OH", "length_ang": 1.615, "bond_order": 0.8, "charge": -0.94, "hydrogen_bonds_accepted": 0}, {"atoms": "Si6–F10", "group": "F", "length_ang": 1.605, "bond_order": 0.63, "charge": -0.58, "hydrogen_bonds_accepted": 0}]}], "barrier": {"at_25_C_kJ_per_mol": {"ωB97M-V": 27.6, "PBE0-D3(BJ)": 24.9, "r²SCAN-D4": 12.8, "LC-ωPBE-D3(BJ)": 28.5, "ωB97M-V in C-PCM": 38.6}, "range_over_the_methods_kJ_per_mol": 25.8, "that_range_as_percent_of_ωB97M-V's_barrier": 94, "by_ωB97M-V_it_runs": "from the separate reactants to the reactants' complex", "its_parts_by_ωB97M-V_kJ_per_mol": {"energy_in_a_vacuum": -50.6, "the_continuum": -6.1, "zero_point_energy": 21.0, "thermal_enthalpy": -5.4, "minus_T_times_entropy": 68.7}, "the_same_rise_by_the_structures'_B3LYP-D4_kJ_per_mol": -1.7}, "rates": [{"celsius": 25, "barrier_by_ωB97M-V_kJ_per_mol": 27.6, "log10_of_the_rate_per_second_with_1_mol_per_L_of_etchant_with_its_parts_together": {"ωB97M-V": 8.0, "PBE0-D3(BJ)": 8.4, "r²SCAN-D4": 10.5, "LC-ωPBE-D3(BJ)": 7.8, "ωB97M-V in C-PCM": 6.0}}, {"celsius": 80, "barrier_by_ωB97M-V_kJ_per_mol": 40.6, "log10_of_the_rate_per_second_with_1_mol_per_L_of_etchant_with_its_parts_together": {"ωB97M-V": 6.9, "PBE0-D3(BJ)": 7.3, "r²SCAN-D4": 9.0, "LC-ωPBE-D3(BJ)": 6.7, "ωB97M-V in C-PCM": 5.3}}, {"celsius": 160, "barrier_by_ωB97M-V_kJ_per_mol": 59.7, "log10_of_the_rate_per_second_with_1_mol_per_L_of_etchant_with_its_parts_together": {"ωB97M-V": 5.8, "PBE0-D3(BJ)": 6.1, "r²SCAN-D4": 7.5, "LC-ωPBE-D3(BJ)": 5.6, "ωB97M-V in C-PCM": 4.5}}], "net_reaction": {"about": "That bond's reaction with the neutral reagent, between separate molecules in the continuum with no explicit water, each at 1 mol/L but for water, which is pure. Against eight measured equilibria, ωB97M-V's net reactions are 28 kJ/mol (109%) too favourable for the four in which HF replaces a borate's OH, and 6 (47%) off on average for the rest. Against the NBS tables (Wagman et al., J. Phys. Chem. Ref. Data 11, Suppl. 2, 1982), ωB97M-V in SMD hydrates a lone HF 14 kJ/mol (43%) too weakly, and a water 4 kJ/mol (16%) too strongly, which by itself makes the side with HF too high.", "smiles": "F + O[Si](O)(O)N[Si](O)(O)O >> N[Si](O)(O)O + O[Si](O)(O)F", "free_energy_at_25_C_kJ_per_mol": {"ωB97M-V": -75.5, "PBE0-D3(BJ)": -70.1, "r²SCAN-D4": -78.8, "LC-ωPBE-D3(BJ)": -70.8, "CCSD(T)": -75.3, "ωB97M-V in C-PCM": -75.8}, "energy_without_thermal_terms_by_ωB97M-V_kJ_per_mol": -60.1}, "starts_in_the_search": 10169, "doubts": ["Some of these results are doubtful; see the notes after them."], "series": ["Si(OH)₃ bound to N, in which what changes is the group that leaves", "M(OH)₃–NHM(OH)₃, in which what changes is the element M", "Si(OH)₃–NHSi(OH)₃ with each etchant"], "structures_ang": {"the separate cluster": ["O -0.896 0.297 1.940", "Si 0.588 0.713 1.385", "O 0.859 2.322 1.573", "O 1.784 0.120 2.341", "N 0.717 0.187 -0.244", "Si -0.351 -0.601 -1.319", "O -1.670 -0.917 -0.385", "O -0.733 0.260 -2.660", "O 0.286 -1.947 -2.003", "H -1.456 -0.188 1.298", "H 0.291 2.936 1.086", "H 1.889 -0.842 2.390", "H 1.627 0.395 -0.664", "H -2.486 -1.257 -0.782", "H -1.093 1.152 -2.542", "H 0.642 -2.630 -1.414"], "the reactants' complex": ["O -1.616 -2.444 1.150", "Si -1.010 -0.979 1.458", "O -1.861 -0.171 2.554", "O 0.558 -1.085 1.852", "N -1.075 -0.062 -0.135", "Si -1.007 1.774 -0.220", "O -2.526 2.288 -0.057", "O -0.043 2.267 0.971", "O -0.535 2.156 -1.714", "F 2.052 0.927 1.507", "O -0.147 -3.596 -0.751", "P 1.145 -2.872 -0.967", "O 2.021 -3.744 -1.972", "O 2.044 -2.876 0.357", "O 1.019 -1.438 -1.455", "O 2.100 2.425 -2.281", "O 2.699 0.331 -0.785", "O -4.076 1.173 1.881", "H -1.140 -2.982 0.453", "H -2.740 0.248 2.362", "H 1.169 -0.284 1.807", "H -1.934 -0.353 -0.629", "H -3.115 1.949 0.663", "H 0.830 1.822 1.189", "H 0.423 2.273 -1.936", "H 2.466 0.594 0.193", "H -0.307 -0.474 -0.726", "H 2.846 -3.321 -2.267", "H 1.648 -2.289 1.047", "H 2.330 2.338 -3.221", "H 2.495 3.264 -1.992", "H 2.526 1.133 -1.365", "H 2.032 -0.409 -1.073", "H -4.828 0.668 1.532", "H -4.445 1.749 2.570"], "saddle 1": ["O -1.589 -0.920 -2.451", "Si -1.002 -2.175 -1.625", "O -1.402 -3.568 -2.366", "O -1.454 -2.343 -0.095", "N 0.822 -2.088 -1.684", "Si 1.770 -0.764 -0.728", "O 1.580 -1.299 0.790", "O 0.864 0.445 -1.297", "O 3.215 -1.135 -1.396", "F 2.994 0.893 0.201", "O -0.354 1.750 2.139", "P -1.329 0.599 2.187", "O -2.610 0.900 1.305", "O -1.929 0.591 3.668", "O -0.764 -0.762 1.852", "O 2.195 1.520 2.320", "O 0.101 2.798 -0.320", "O -2.095 1.440 -1.241", "H -1.708 -0.029 -2.026", "H -1.427 -3.618 -3.333", "H -1.246 -1.696 0.642", "H 1.098 -2.004 -2.673", "H 0.744 -1.054 1.275", "H 0.828 1.351 -0.908", "H 3.958 -0.592 -1.092", "H 2.598 1.195 1.274", "H 1.195 -3.004 -1.400", "H -2.439 1.068 0.329", "H -2.469 -0.189 3.882", "H 2.417 0.830 2.967", "H 1.175 1.574 2.284", "H 0.468 3.693 -0.348", "H -0.054 2.572 0.630", "H -1.347 2.068 -1.096", "H -2.802 1.951 -1.666"], "intermediate 1": ["O -1.608 -0.942 -2.444", "Si -0.937 -2.170 -1.626", "O -1.386 -3.577 -2.332", "O -1.400 -2.343 -0.089", "N 0.846 -2.047 -1.727", "Si 1.897 -0.663 -0.681", "O 1.640 -1.482 0.731", "O 0.776 0.407 -1.240", "O 3.201 -1.194 -1.565", "F 2.845 0.599 0.068", "O -0.298 1.796 2.137", "P -1.303 0.609 2.208", "O -2.526 0.995 1.319", "O -1.863 0.686 3.688", "O -0.706 -0.722 1.894", "O 2.154 1.405 2.522", "O 0.062 2.928 -0.436", "O -2.099 1.449 -1.197", "H -1.688 -0.052 -2.021", "H -1.302 -3.677 -3.292", "H -1.178 -1.697 0.630", "H 1.107 -1.901 -2.710", "H 0.876 -1.177 1.269", "H 0.810 1.336 -0.939", "H 4.028 -0.728 -1.368", "H 2.489 1.075 1.655", "H 1.261 -2.954 -1.485", "H -2.369 1.131 0.321", "H -2.431 -0.058 3.957", "H 2.328 0.692 3.157", "H 0.709 1.595 2.338", "H 0.324 3.852 -0.561", "H -0.059 2.796 0.526", "H -1.363 2.103 -1.105", "H -2.840 1.928 -1.600"], "saddle 2": ["O -1.568 -1.301 -1.089", "Si -1.745 0.070 -1.953", "O -1.576 1.414 -1.043", "O -3.122 0.087 -2.833", "N -0.395 0.092 -3.053", "Si 1.756 -0.013 -1.970", "O 1.219 -1.452 -1.391", "O 1.260 1.372 -1.210", "O 2.211 0.090 -3.547", "F 3.243 -0.062 -1.270", "O -1.481 -1.295 1.527", "P -1.568 -0.029 2.332", "O -0.668 -0.107 3.639", "O -3.042 0.039 2.930", "O -1.250 1.254 1.579", "O 1.220 1.821 1.368", "O 1.911 -0.170 2.828", "O 1.190 -2.203 1.311", "H -1.575 -1.295 -0.082", "H -1.515 1.358 -0.046", "H -3.982 0.079 -2.385", "H -0.343 0.932 -3.636", "H 0.252 -1.619 -1.380", "H 0.323 1.643 -1.297", "H 3.169 0.110 -3.700", "H 1.400 1.639 0.393", "H -0.362 -0.703 -3.697", "H 0.314 -0.111 3.462", "H -3.252 0.858 3.411", "H 0.233 -1.995 1.406", "H 0.202 1.661 1.476", "H 1.646 1.074 1.920", "H 1.799 -0.994 2.265", "H 1.380 -1.972 0.377", "H 2.718 -0.272 3.356"], "the products' complex": ["O -0.921 -1.449 0.751", "Si -0.938 -0.416 2.005", "O -0.021 -0.921 3.223", "O -2.399 -0.003 2.540", "N -0.176 1.114 1.351", "Si 2.532 0.938 -1.242", "O 2.602 0.859 0.390", "O 1.903 -0.463 -1.761", "O 1.691 2.189 -1.824", "F 4.023 1.135 -1.801", "O -0.458 -0.244 -3.043", "P -1.522 0.483 -2.108", "O -2.283 -0.521 -1.278", "O -2.577 1.054 -3.161", "O -0.848 1.593 -1.337", "O 2.392 -1.758 2.532", "O -4.133 0.299 0.566", "O 1.526 -2.391 -0.036", "H -1.450 -1.187 -0.067", "H 0.913 -1.237 3.025", "H -3.119 0.151 1.856", "H -0.326 1.923 1.966", "H 0.849 1.017 1.227", "H 1.827 -1.249 -1.134", "H 0.701 2.099 -1.707", "H 0.429 -0.383 -2.611", "H 2.992 -0.998 2.458", "H 3.138 1.495 0.889", "H -2.236 1.767 -3.728", "H 0.587 -2.197 0.204", "H 2.231 -2.041 1.602", "H -3.549 0.055 -0.195", "H -4.385 1.222 0.409", "H 1.544 -3.305 -0.358", "H -0.541 1.370 0.399"]}, "notes_on_the_results": {"doubts": ["The highest point of the climb is the reactants' complex, and no saddle, so the barrier is only a rough one."]}, "run_times": ["search by a learned potential (OrbMol-v2) plus a model of solvation (35 atoms): 1,142 s on 32 vCPUs (AMD EPYC).", "convergence of saddles, with the descents to their ends, by B3LYP-D4 in C-PCM water, in PySCF, 2 runs (35 atoms): 1,249 to 2,375 s each on 16 vCPUs (AMD EPYC, Intel Xeon).", "relaxation of the lowest candidates by B3LYP-D4 in C-PCM water, in PySCF, 6 runs (35 atoms): 134 to 1,189 s each on 16 vCPUs (AMD EPYC, Intel Xeon).", "vibrations by B3LYP-D4 in C-PCM water, in PySCF, 12 runs (35 atoms): 1,184 to 1,859 s each on 32 vCPUs (AMD EPYC, Intel Xeon).", "def2-TZVPD single points in PySCF, in four functionals in SMD water, and in ωB97M-V also in C-PCM and a vacuum, 7 runs (35 atoms): 795 to 1,219 s each on 16 vCPUs (AMD EPYC, Intel Xeon).", "search by a learned potential (OrbMol-v2) plus a model of solvation, 2 runs (16 to 19 atoms): 177 to 689 s each on 16 vCPUs (AMD EPYC, Intel Xeon).", "relaxation of the lowest candidates by B3LYP-D4 in C-PCM water, in PySCF, 2 runs (16 to 19 atoms): 183 to 320 s each on 8 vCPUs (AMD EPYC).", "vibrations by B3LYP-D4 in C-PCM water, in PySCF, 2 runs (16 to 19 atoms): 183 to 299 s each on 16 vCPUs (AMD EPYC).", "search by a learned potential (OrbMol-v2) plus a model of solvation, 3 runs (2 to 10 atoms): 11 to 237 s each on 4 vCPUs (AMD EPYC).", "relaxation of the lowest candidates by B3LYP-D4 in C-PCM water, in PySCF, 3 runs (2 to 10 atoms): 12 to 100 s each on 4 vCPUs (AMD EPYC).", "vibrations by B3LYP-D4 in C-PCM water, in PySCF, 3 runs (2 to 10 atoms): 7 to 106 s each on 4 vCPUs (AMD EPYC).", "def2-TZVPD single points in PySCF, in four functionals in SMD water, and in ωB97M-V also in C-PCM and a vacuum, 5 runs (2 to 19 atoms): 11 to 360 s each on 4 vCPUs (AMD EPYC)."]}